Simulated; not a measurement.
{"formula": "BaMnGa2Ge", "space_group": "P4/mmm", "property": "Bader charges", "method": {"name": "r²SCAN, with Bader's analysis of the density", "program": "our DFT code", "known_error": "In our tests on over 100 crystals, our DFT code's and VASP's mean charges of an element differed by 0.01 e in the median, and by about 0.3 e at most, in perchlorates, where our DFT code's match a calculation with all the electrons."}, "notes": ["A Bader charge is not an oxidation state: in a salt it's usually smaller, and in an alloy it also counts how the atoms share the space.", "Our own script averages the atoms' charges, and gives any maximum of the density on a bond between two like atoms of a non-metal or metalloid to those atoms.", "Electrons between the atoms, as in an electride, count as an atom's unless the density has a maximum there.", "The remaining notes are on the crystal's structure and ground state.", "r²SCAN can give a metal moments that are too large, or that the real one lacks, and can choose the wrong order."], "structure": {"cell": {"a": 4.819, "c": 4.758}, "sites": [["Ba", "1a", 0, 0, 0], ["Mn", "1d", 0.5, 0.5, 0.5], ["Ga", "2e", 0, 0.5, 0.5], ["Ge", "1c", 0.5, 0.5, 0]], "relaxed_in": "r²SCAN", "starting_structure": "a calculated one from the Alexandria database"}, "values": {"mean_charges_e": {"Ba": 1.13, "Mn": 0.12, "Ga": -0.28, "Ge": -0.7}, "mean_basin_volumes_Å3": {"Ba": 26.1, "Mn": 13.6, "Ga": 22.5, "Ge": 25.8}}, "ground_state": {"method": "r²SCAN", "program": "our DFT code", "energy_above_hull_meV_per_atom": 161, "magnetic_order": "antiferromagnetic"}, "run_times": {"this_property": ["Our DFT code, r²SCAN single point with Bader charges (10 atoms, 432 k-points, spin-polarised): 24 s on 16 vCPUs (AMD EPYC)."]}}